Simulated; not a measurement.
{"reaction": "SiCl2(CO) → SiCl2 + CO", "what": "Loss of CO from carbonyldichlorosilicon as a neutral molecule, in the gas", "ligands": {"CO": "carbonyl"}, "about": "Each species is calculated as one uncharged molecule in vacuum, in its lowest form found, whatever its form in a real solid, liquid or vapour. Molecules are chosen to fill series, and some have never been made.", "series": ["Loss of CO from MCl2(CO) as a neutral molecule, in the gas", "Loss of L from SiCl2L as a neutral molecule, in the gas"], "method": {"program": "The DFT code, in Gaussian basis sets, with all electrons and scalar relativity (X2C).", "structures": "Shapes, conformers and spins were searched with the learned potential OrbMol-v2. The lowest few of each spin were then relaxed in PBE0-D3(BJ), which also gave the harmonic vibrations. That used x2c-TZVPPall on C and H, and the energies' basis on other atoms.", "energies": "Single points on those structures, each with a search for lower electronic states, in x2c-TZVPPall (quadruple zeta from K on) with added diffuse functions, and with no counterpoise correction. Open shells are unrestricted, and so is a singlet where that lowers it. Each species has the spin that is lowest in ωB97M-V, which is the main method. ωB97M(2) is a double hybrid.", "CCSD(T)": "On restricted Hartree–Fock orbitals, in x2c-TZVPPall, plus MP2's change on going to x2c-QZVPPall with added diffuse functions. Hf to Hg instead have cc-pwCVTZ-PP and cc-pwCVQZ-PP, with core potentials. The valence is correlated, with any shells just under it, and the rest is frozen. It isn't extrapolated to a complete basis.", "thermal_terms": "An ideal gas at 1 bar, of rigid rotors with PBE0-D3(BJ)'s unscaled harmonic vibrations. The entropy of modes under about 100 cm⁻¹ is damped by Grimme's formula. Only one conformer counts, so entropies and free energies of floppy molecules are rough. All the methods share these terms, and the spin–orbit shift.", "charges_and_bond_orders": "Intrinsic charges and spin populations come from the DFT code's own form of intrinsic atomic orbitals, and bond orders are Wiberg–Mayer indices in similar orbitals.", "spin_orbit_coupling": "Only degenerate radicals' first-order lowering is counted, from their PBE0 orbitals, or for a free atom from the DFT code's built-in PBE atom."}, "check_against_measurements": "This reaction counts as unchecked, as the check had too few cases like it. On 25 measured binding enthalpies of neutral ligands (mostly CO on transition metals, and amines and ethers on group 13), ωB97M-V is off by a mean of 13 kJ/mol (12%), and misses the marks that were set beforehand.", "check_of_the_search": "Of 139 random reactions that were searched again, with 2.5 times the effort and other random starts, 0 of 263 species and 2 of 32 saddles came out over 4 kJ/mol lower. The largest fall in a barrier was 41 kJ/mol (13%). The reaction enthalpies moved by a mean of 0.1 kJ/mol (0.04%). That leaves out 1 whose repeat hadn't ended.", "products_less_reactants": {"enthalpy_at_298_K_kJ_per_mol": {"ωB97M-V": -9.8, "PBE0-D3(BJ)": 17.6, "r²SCAN-D4": 25.0, "ωB97M(2)": -8.2, "CCSD(T)": -9.8}, "agreement": "The 5 values disagree on its sign. They span 35 kJ/mol, or 356% of ωB97M-V's.", "its_parts_kJ_per_mol": {"ωB97M-V electronic energy": -5.1, "spin–orbit shift": 0.0, "PBE0-D3(BJ) zero-point energy": -5.8, "heating to 298 K": 1.1}, "PBE0-D3(BJ)_entropy_at_298_K_J_per_mol_K": 130, "ωB97M-V_Gibbs_energy_at_1_bar_kJ_per_mol": {"298 K": -48, "500 K": -76, "700 K": -103}, "D3(BJ)_dispersion's_part_of_PBE0's_value_kJ_per_mol": 6.2}, "the_broken_bond_in_PBE0-D3(BJ)": {"ligand": "CO", "distances_Å": {"Si–C": 2.087}, "bond_order": 0.77, "relaxed_force_constant_N_per_m": 35, "ligand's_intrinsic_charge_e": 0.13, "ligand's_Bader_charge_e": -0.13, "electronic_energy_to_part_the_unrelaxed_fragments_kJ_per_mol": 23, "their_relaxation_afterwards_kJ_per_mol": {"the rest": -1, "the ligand": 0}}, "ceilings_on_the_rate": {"method": "A rough ceiling, as no path was searched: the equilibrium constant, times the rate at which the two products would rejoin if every collision of hard spheres 5 Å across did so, and at most kT/h. A barrier to rejoining, a change of spin or the need to line up makes the real rate lower, perhaps by powers of ten. It's the forward rate alone, in the high-pressure limit, so a small molecule at a reactor's pressure can be far slower, and a surface far faster. The rates aren't checked against measurements, and an error of 10 kJ/mol changes one 8-fold at 300 °C. The methods share their entropies, whose error can be tenfold too, and isn't in the spread.", "200 °C": "In every method it's at the cap that kT/h sets, 10^13.0 per s, so the energies don't limit it.", "300 °C": "In every method it's at the cap that kT/h sets, 10^13.1 per s, so the energies don't limit it.", "400 °C": "In every method it's at the cap that kT/h sets, 10^13.1 per s, so the energies don't limit it."}, "species": [{"species": "SiCl2(CO)", "name": "carbonyldichlorosilicon", "formula": "CCl2OSi", "spin": "singlet", "starts_relaxed": {"by the learned potential": 32, "by DFT, until clearly higher": 5}, "in_PBE0-D3(BJ)": {"bonds_to_the_centre": [{"ligand": "Cl", "count": 2, "distances_Å": {"Si–Cl": 2.1}, "bond_order": 0.9, "relaxed_force_constant_N_per_m": 201, "ligand's_intrinsic_charge_e": -0.33}, {"ligand": "CO", "count": 1, "distances_Å": {"Si–C": 2.087}, "bond_order": 0.77, "relaxed_force_constant_N_per_m": 35, "ligand's_intrinsic_charge_e": 0.13}], "angles_degrees": {"C–Si–Cl": [94], "Cl–Si–Cl": [103]}, "centre's_charge_e": {"intrinsic": 0.53, "Bader": 1.64}, "dipole_moment_D": 2.07, "highest_filled_level_eV": -7.13, "orbital_gap_eV": 4.24, "zero_point_energy_kJ_per_mol": 26.5, "entropy_at_298_K_J_per_mol_K": 350, "strongest_harmonic_infrared_bands_[cm⁻¹,km/mol]": [[168, 6], [315, 1], [390, 17], [497, 218], [2191, 443]], "atoms_Å": "Si 0.000 0.000 0.000; Cl -1.159 1.279 1.196; Cl 0.232 1.083 -1.784; C 1.814 0.647 0.805; O 2.817 0.475 1.285"}}, {"species": "SiCl2", "name": "silicon dichloride", "formula": "Cl2Si", "spin": "singlet", "spins_tried": ["singlet", "triplet"], "starts_relaxed": {"by the learned potential": 14, "by DFT, until clearly higher": 6}, "in_PBE0-D3(BJ)": {"bonds_to_the_centre": [{"ligand": "Cl", "count": 2, "distances_Å": {"Si–Cl": 2.078}, "bond_order": 1.06, "relaxed_force_constant_N_per_m": 239, "ligand's_intrinsic_charge_e": -0.29}], "angles_degrees": {"Cl–Si–Cl": [101]}, "centre's_charge_e": {"intrinsic": 0.58, "Bader": 1.5}, "dipole_moment_D": 0.9, "highest_filled_level_eV": -7.79, "orbital_gap_eV": 4.89, "zero_point_energy_kJ_per_mol": 7.3, "entropy_at_298_K_J_per_mol_K": 282, "strongest_harmonic_infrared_bands_[cm⁻¹,km/mol]": [[196, 2], [512, 273]], "atoms_Å": "Si 0.000 0.000 0.000; Cl -1.897 -0.780 0.335; Cl 0.814 -1.434 -1.265"}}, {"species": "CO", "name": "carbon monoxide", "formula": "CO", "smiles": "[C-]#[O+]", "spin": "singlet"}], "run_times": ["search over shapes, conformers and spins, with the learned potential OrbMol-v2, 3 runs (2 to 5 atoms): 11 to 25 s each on 4 vCPUs (AMD EPYC, Intel Xeon).", "PBE0-D3(BJ) relaxations and vibrations, in the DFT code, 3 runs (2 to 5 atoms): 6 to 183 s each on 4 vCPUs (AMD EPYC).", "single points in four functionals, with PBE0's charges and bond orders, in the DFT code, 3 runs (2 to 5 atoms): 9 to 34 s each on 4 vCPUs (AMD EPYC).", "CCSD(T) in a triple-zeta basis, and MP2 in a quadruple-zeta one, in the DFT code (5 atoms): 20 s on 8 vCPUs (AMD EPYC).", "CCSD(T) in a triple-zeta basis, and MP2 in a quadruple-zeta one, in the DFT code, 2 runs (2 to 3 atoms): 3 to 5 s each on 4 vCPUs (AMD EPYC).", "PBE0-D3(BJ) single points of the two unrelaxed fragments, in the DFT code (3 atoms): 6 s on 4 vCPUs (AMD EPYC)."]}